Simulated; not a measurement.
{"formula": "MgGa2O4", "space_group": "P4_122", "property": "point defect", "of": {"defect": "interstitial Ga"}, "method": {"name": "HSE06 supercell at one k-point, with the atoms held where r²SCAN left them after a search in PBEsol, and corrected for its size", "program": "VASP 6.6.1, with our DFT code for the band gap and the permittivities, and pydefect 0.10.1 for the correction"}, "notes": ["Charges from +3 to +1 were calculated, in a supercell of 112 atoms whose images lie 11.7 Å apart. There, at one mean-value k-point, away from Γ, VASP relaxed nine defect structures with PBEsol, and then, with r²SCAN, the best at each charge that the defect held. A relaxation stops, often at its first step in the second functional, once it is predicted to gain under 4 meV more in the first or 8 meV in the second, and that gain is counted. One that runs out of steps may have up to 50 meV left. The size correction (after Kumagai and Oba) uses a static permittivity of 9.5 to 9.6 by axis.", "Only its likeliest places were calculated, so a lower one may have been missed. Only the nearest neighbours are listed, so longer bonds may be left out.", "The remaining notes are on the crystal's structure and ground state.", "The gap in r²SCAN is typically 20 to 30% too narrow, by our tests."], "caution": "Some of these results are doubtful; see the notes after them.", "structure": {"cell": {"a": 5.849, "c": 8.264}, "sites": [["Mg", "4a", 0, 0.2448, 0], ["Ga", "4b", 0.5, 0.2427, 0], ["Ga", "4c", 0.2533, 0.2533, 0.375], ["O", "8d", 0.0106, 0.2579, 0.751], ["O", "8d", 0.258, 0.4865, 0.9899]], "relaxed_in": "r²SCAN", "starting_structure": "a calculated one from the Open Quantum Materials Database"}, "values": {"host_band_gap_eV": 4.76, "stable_charges": null, "transition_levels": [{"charges": "+3/+1", "above_valence_band_eV": null, "below_conduction_band_eV": null}, {"charges": "+1/0", "above_valence_band_eV": null, "below_conduction_band_eV": null}]}, "ground_state": {"method": "r²SCAN", "program": "our DFT code", "energy_above_hull_meV_per_atom": 0, "magnetic_order": "none"}, "notes_on_the_results": {"notes": ["VASP then ran HSE06 on three of the defect's structures and on the perfect cell, with the atoms held. Those are the states that were stable in r²SCAN or might become so, and the hybrid hasn't tested any other charge. The valence-band top is the perfect cell's highest level, moved by r²SCAN's step from its k-point to the true top, and the gap of 4.8 eV is HSE06's by our DFT code.", "As the Fermi level rises through the gap, the defect's charge seems to go from +3 to +1, then 0. (+3/+1) isn't settled: at a charge of +2, the study in r²SCAN, with self-interaction taken out, traps its electron, and the hybrid binds it less than that study does, and by under 0.6 eV if at all, on a structure from that study. Whatever that state's energy, the charges +3 and +1 cross 3.99 eV above the valence-band top and 0.77 eV below the conduction-band bottom. The charge of +1 may not be stable at all, since the state at a charge of +2 may lie lower. (+1/0) is shallow: no supercell had that charge, and a hydrogen-like model with a calculated band mass of 0.3 free-electron masses binds it by roughly 0.045 eV. No negative state was found to be stable in the gap.", "Counting from the valence-band top, the study from r²SCAN's energies, in the same gap, has (+3/+2) at 3.76 eV; (+2/+1) unsettled at 4.12 eV; (+1/0) shallow, about 0.045 eV from the conduction-band bottom by a hydrogen-like model. That study's energy at a charge of +2 isn't plain r²SCAN's, whose self-interaction tends to spread a carrier. The trapped electron's energy is taken from its orbital, as calculated in the same structure without that carrier. Not all of that study's levels are settled.", "At a charge of +3, it has 5 O at 1.78 to 2.11 Å, and one Ga atom has moved 1.4 Å away from it. At a charge of +1, it has 3 O at 1.76 to 2.02 Å.", "With self-interaction taken out, the study in r²SCAN traps an electron 1.00 eV from the conduction-band bottom, at a charge of +2. Methods can differ by half an eV or more on such a carrier, even on one structure.", "No run was made at a charge of 0, so a deeper state there isn't ruled out. No run was made at a negative charge, since the search stops where PBEsol shows no level of the defect's own for more electrons, so such a state isn't ruled out.", "These further numbers aren't settled. A state at a charge of +2 isn't counted, since a carrier is bound less than in r²SCAN with its self-interaction taken out. If it is counted, then by HSE06's own states, at +3, +2 and +1, the metastable (+3/+2) lies 0.35 eV below the conduction-band bottom.", "HSE06 often makes so wide a gap too narrow, by a few tenths of an eV or, in the widest, by over 2 eV, so levels may lie further from one edge or both than is given, and one just inside the true gap may be missed."], "on_the_method": {"known_error": "This sort of defect wasn't checked systematically, but donors' levels deeper than 0.1 eV were 0.3 eV from measured ones on average, and anion vacancies' 0.5 eV."}}, "run_times": {"this_property": ["Our DFT code, r²SCAN single point (28 atoms, 36 k-points): 18 s on 4 vCPUs (AMD EPYC).", "Our DFT code, HSE06 single point (28 atoms, 32 k-points): 75 s on 16 vCPUs (AMD EPYC).", "Our DFT code, r²SCAN single point with band energies (28 atoms, 64 k-points, bands at 4 k-points): 19 s on 4 vCPUs (Intel Xeon).", "Our DFT code, r²SCAN DFPT Γ-point phonons, permittivity and Born charges with their ground state (28 atoms, 36 k-points, further k-points of its own for the field's response): 76 s on 16 vCPUs (AMD EPYC).", "pydefect, finite-size charge corrections, 22 runs: 2 to 4 s each on 4 vCPUs (AMD EPYC), summing to 56 s.", "Its runs, timed or not, include those on the perfect crystal, and the semilocal search for the defect's structures."]}}